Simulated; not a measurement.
{"formula": "La3CdAlS7", "space_group": "P6_3", "property": "dielectric response", "method": {"name": "r²SCAN perturbation theory, at 0 K", "program": "dft", "known_error": "In our tests against measurements, in r²SCAN, electronic permittivities of main-group and closed-shell compounds were typically 4% too high (65 crystals), and static ones under 20 were 4% off (85, mostly measured at room temperature)."}, "notes": ["The indices and the reflectance, at normal incidence, hold well below the gap and above the vibrations, and the polarisability is by Clausius and Mossotti's relation. A single permittivity is a mean over directions, and the single index and the reflectance follow from the mean electronic permittivity. The principal indices are listed lowest first, and the birefringence is their spread.", "Tensors have x along a and y in the plane of a and b, and a Born tensor is that of the atom at its site's listed position, with a row for each direction of the field. An element's sites are numbered in the structure's order.", "The listed frequencies are harmonic, at Γ and transverse, with each degenerate set given once. Stability away from Γ wasn't calculated.", "The static permittivity is for a cell that keeps its shape, so it leaves out any part from a piezoelectric strain.", "The remaining notes are on the crystal's structure and ground state.", "The gap in r²SCAN is typically 20 to 30% too narrow, by our tests."], "values": {"static_permittivity": 18.1, "electronic_permittivity": 6.35, "ionic_permittivity": 11.8, "refractive_index": 2.52, "principal_refractive_indices": [2.519, 2.519, 2.522], "birefringence": 0.003, "reflectance_below_the_gap": 0.186, "electronic_polarisability_Å3_per_formula_unit": 43.2, "static_permittivity_tensor": [[16.3, 0, 0], [0, 16.3, 0], [0, 0, 21.7]], "electronic_permittivity_tensor": [[6.34, 0, 0], [0, 6.34, 0], [0, 0, 6.36]], "born_charges_e": [{"site": "La", "mean": 4.24, "tensor": [[3.76, -0.13, 0.28], [-0.05, 5.01, 0.57], [0.3, 0.19, 3.96]]}, {"site": "Cd", "mean": 2.4, "tensor": [[2.18, -0.01, 0], [0.01, 2.18, 0], [0, 0, 2.85]]}, {"site": "Al", "mean": 2.62, "tensor": [[2.41, 0.07, 0], [-0.07, 2.41, 0], [0, 0, 3.04]]}, {"site": "S1", "mean": -2.41, "tensor": [[-2.25, 0, 0], [0, -2.25, 0], [0, 0, -2.74]]}, {"site": "S2", "mean": -2.7, "tensor": [[-2.91, -0.08, 0.12], [-0.17, -2.23, -0.29], [-0.01, -0.26, -2.96]]}, {"site": "S3", "mean": -2.42, "tensor": [[-2.67, 0.26, 0.27], [0.32, -2.52, -0.22], [0.37, -0.19, -2.05]]}], "infrared_active_frequencies_cm-1": [51, 66, 75, 81, 113, 128, 137, 150, 153, 165, 190, 191, 202, 203, 214, 241, 257, 272, 291, 346, 417, 459], "permittivity_that_each_adds": [0.29, 0.07, 0.05, 0.06, 0.09, 3.46, 1.37, 1.71, 0.47, 0.44, 0.05, 0.84, 0.01, 1.66, 0.29, 0.25, 0.07, 0.12, 0.03, 0.01, 0.29, 0.15], "other_optical_frequencies_cm-1": [73, 76, 79, 84, 91, 106, 124, 140, 145, 173, 177, 188, 193, 211, 216, 217, 241, 248, 251, 267, 281, 348, 432, 464], "highest_polar_longitudinal_frequency_cm-1": 480}, "structure": {"cell": {"a": 10.26, "c": 6.2}, "sites": [["La", "6c", 0.1405, 0.3775, 0], ["Cd", "2a", 0, 0, 0.2839], ["Al", "2b", "1/3", "2/3", 0.4206], ["S", "2b", "1/3", "2/3", 0.7811], ["S", "6c", 0.095, 0.2481, 0.5484], ["S", "6c", 0.1037, 0.5825, 0.273]], "relaxed_in": "r²SCAN", "starting_structure": "a calculated one from the Materials Project"}, "ground_state": {"method": "r²SCAN", "program": "dft", "energy_above_hull_meV_per_atom": 10, "magnetic_order": "none"}, "notes_on_the_results": {"notes": ["Of the 11.8 that the ions add to the mean permittivity, 3.46 comes from the vibration at 128 cm⁻¹ (kinetic energy 72% S, 15% La and 13% Cd), 1.71 from that at 150 cm⁻¹ (71% S and 21% La) and 1.66 from that at 203 cm⁻¹ (84% S). The lowest vibration that adds 0.1 or more is at 51 cm⁻¹ (78% La and 16% S), and adds 0.29. The polar vibrations' mean frequency, weighted by what each adds and taken over inverse squares, is 137 cm⁻¹.", "The lowest optical vibration's kinetic energy is 78% La and 16% S, and the highest one's 63% Al and 36% S."]}, "run_times": {"this_property": ["r²SCAN DFPT Γ-point phonons, permittivity and Born charges with their ground state (24 atoms, 45 k-points, further k-points of its own for the field's response): 2.6 min on 16 vCPUs (Intel Xeon)."]}}